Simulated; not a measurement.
{"reaction": "[Ni(C₁₀H₁₂N₂O₈)(H₂O)]²⁻ ⇌ [Ni(C₁₀H₁₂N₂O₈)(OH)]³⁻ + H⁺", "what": "Loss of a proton from Ni(II) with 1 × ethylenediaminetetraacetate, at a net charge of −2", "ligand": {"name": "ethylenediaminetetraacetate", "as_a_neutral_molecule": "C₁₀H₁₆N₂O₈", "SMILES_without_its_movable_protons,_and_with_its_donors_numbered": "[O-:3]C(=[O:7])C[N:1](CC([O-:4])=[O:8])CC[N:2](CC([O-:5])=[O:9])CC([O-:6])=[O:10]"}, "about": "An equilibrium in water at 25 °C and infinite dilution, of the sort that decides what wet etches, cleans and polishes dissolve and keep in solution. A complex here has one central atom, and is given in its lowest form found, with whatever number of bound waters that has. Ions and ligands are crossed to fill series, so many of these species would really precipitate, polymerise or react further, or form too slowly to be seen, and none of that is considered.", "series": ["Loss of a proton from M(II) with 1 × ethylenediaminetetraacetate, at a net charge of −2", "Loss of a proton from Ni(II) with 1 × L, at a net charge of −2", "Loss of a proton from Ni(II) with n × ethylenediaminetetraacetate, at a net charge of +2 − 4n", "Loss of a proton from Ni(II) with 1 × ethylenediaminetetraacetate, at a net charge of q"], "method": {"solvent": "There are two models of the water, both inside a continuum. The fuller one gives each solute 12 explicit outer waters, beyond any that are bound to its centre. The other has no outer waters. The continuum has no hydrogen bonds, and hydrates small or highly charged ions too weakly, so without outer waters a reaction that neutralises charge is often too favourable by many powers of ten.", "structures": "The learned potential OrbMol-v2, with a cheap continuum and corrections from DFT, searched the number of bound waters, the donors, the protons' places, the shape and the conformation. The lowest forms were then relaxed in B3LYP-D4 by PySCF, in C-PCM water with SMD's radii, with def2-SVP on H to F, def2-TZVP on heavier atoms (less the main groups' f functions), and diffuse functions on N, chalcogens and halogens. They were ranked by their free energy in ωB97M-V, the main method, less 8 kJ/mol for each bound water, which is our estimate of its gain from outer waters. The lowest was given outer waters, as were any close second and any likely form with one or two more bound waters, which may last only among outer ones. The lowest of those was then taken, by that method and the potential's vibrations, or by DFT's own where those were in doubt. It's used in every method. The model with no outer waters uses the form from which that cluster was begun, which needn't be its own lowest. Except under its clusters, a species is described below as it is with no outer waters.", "outer_waters": "The learned potential searched about 250 arrangements of the outer waters on that form, and B3LYP-D4 relaxed the whole of the likeliest cluster in which the solute keeps its protons and ligands. Its vibrations are from one-sided differences of DFT's forces, less the potential's estimate of their anharmonic error. A solute X has the chemical potential of X(H₂O)₁₂, less that of (H₂O)₁₂ at a twelfth of the liquid's concentration. One minimum so stands for the liquid's many arrangements. Bound waters may come off as it relaxes, which leaves more than 12 outer ones, and those further ones are subtracted at water's own chemical potential. The solute's conformation isn't searched again among the waters, so it may keep an inner hydrogen bond that they would really open. A free ligand, or an ion with only water's ligands, usually has the mean of two or three independent searches. Any CCSD(T) value with outer waters is ωB97M-V's, plus what CCSD(T) changes in the reaction without them, in which each proton is for this counted as H₃O⁺ less H₂O. There is none if a species has another form among the waters.", "free_energies": "All methods share the terms for nuclear motion: a rigid rotor with B3LYP-D4's unscaled harmonic vibrations, from differences of its forces, with Grimme's free-rotor entropy for modes under about 100 cm⁻¹. Small imaginary wavenumbers, which waters' nearly free turns often give, count as real. The terms include the spin's multiplicity and the symmetry number, which for a complex and its clusters is that of its donors on the nearest ideal polyhedron, halved if it's chiral and its ligand isn't. A linear complex has the whole molecule's, if that is larger. Other forms, conformers and orbital degeneracy aren't counted. Solutes are at 1 mol/L, and water is the pure liquid.", "stand_ins": "So it searched again, with a closed-shell element standing in for the centre, for the forms and outer waters of [Ni(C₁₀H₁₂N₂O₈)(H₂O)]²⁻, and for the forms and outer waters of [Ni(C₁₀H₁₂N₂O₈)(OH)]³⁻. DFT relaxed both results with the real element, and the second was taken if it was clearly lower or a new form.", "energies": "Final energies are single points by PySCF, in the def2-TZVPD basis with density fitting, in SMD's continuum of water at 25 °C, with SMD18's radii for Br and I and at least 2 Å for each metal. Elements past Kr have def2's scalar-relativistic core potentials, and there is no other relativity, no spin–orbit coupling and no counterpoise correction. The second continuum is C-PCM, with 1.2 times the van der Waals radii (1.32 Å for H, and at least 2.4 Å for metals) and no surface tensions. The values in a vacuum are on the same structures. There most ions with two or more negative charges don't bind their last electrons, which only the basis holds in. Open shells are unrestricted. Several fillings of the centre's open shell were tried where its levels lie close.", "water": "With outer waters, a water molecule's chemical potential is the step from (H₂O)₁₂ to (H₂O)₁₃, by the means of about 16 searches of each. Without them, it's that of one molecule in the continuum, at 55.34 mol/L.", "protons": "With outer waters, the proton's chemical potential is calculated, as the step from (H₂O)₁₂ to H⁺(H₂O)₁₂. Without them it isn't calculated: its hydration free energy is −1112.5 kJ/mol, which Tissandier and colleagues derived from measurements (as given by Kelly, Cramer and Truhlar, J. Phys. Chem. B 111, 408).", "properties": "Charges, spins and Wiberg's bond orders are of ωB97M-V's orbitals in SMD, in intrinsic atomic orbitals that are built on the free atoms' Hartree–Fock orbitals. The frontier levels are that calculation's too, where the lowest empty one is often a diffuse state, and the dipole is about the centre of mass.", "tests": "Of 464 species that were searched again with twice the starts, 13 came out over 14 kJ/mol lower with outer waters, which is 2.5 powers of ten in a constant, and 13 as much higher. The largest fall was 25 kJ/mol. Of 925 searches of outer waters on ions that had several, 1 ended over 25 kJ/mol above their middle one, or the lower of two. Such a stray is left out, but wouldn't be noticed in a complex with a ligand, which nearly always has only one. In 189 reactions with no outer waters, ωB97M-V/def2-QZVPPD was 2.9 kJ/mol from the main method on average (4.2% of their free energies' mean size). In 189 reactions with no outer waters, ωB97M-V by Psi4 was 0.9 kJ/mol from the main method on average (1.3% of their free energies' mean size).", "runs": "The runs below include those on rival forms, whose warnings needn't apply to the forms that are used."}, "results": [{"model": "with 12 outer waters", "equation": "[Ni(C₁₀H₁₂N₂O₈)(H₂O)]²⁻ ⇌ [Ni(C₁₀H₁₂N₂O₈)(OH)]³⁻ + H⁺", "known_error": "Against 183 pKa values of complexes and oxoacids that were measured, or follow from measured constants, ωB97M-V's values with 12 outer waters were 1.6 powers of ten off on average (26% of their mean size), with a mean error of −0.3. The other methods' average misses were: PBE0-D3(BJ) 2.2, r²SCAN-D4 2.6, CCSD(T) 2.1 (on 81). Between like-charged cases that differ only in the ion or the ligand, the 1548 changes were off by 55% of their measured mean size, and 90% of the 1221 of a power of ten or more had the right sign. Within one oxidation state, the 563 changes were off by 80% of their measured mean size, and 85% of the 362 of a power of ten or more had the right sign. The check of ωB97M-V, whose marks were 2 powers of ten, 50% and 85%, was missed. For the 5 with this case's charges, the mean error was −0.5, with a standard deviation of 1.5. For the 4 with this ion, the mean error was +0.1. For the 13 with this ligand, the mean error was −0.3, with a standard deviation of 1.9.", "scatter": "Independent searches of one solute's outer waters scatter by about 6 kJ/mol, which here is a standard deviation of about 1.4 in the value.", "pKa": {"ωB97M-V": 12.9, "PBE0-D3(BJ)": 13.5, "r²SCAN-D4": 12.7}, "agreement": "The 3 methods agree in sign, and span 0.8, or 6% of ωB97M-V's value. They share the structures and the model of the water, whose errors aren't in that spread."}, {"model": "with no outer waters", "equation": "[Ni(C₁₀H₁₂N₂O₈)(H₂O)]²⁻ ⇌ [Ni(C₁₀H₁₂N₂O₈)(OH)]³⁻ + H⁺", "known_error": "Against 184 pKa values of complexes and oxoacids that were measured, or follow from measured constants, ωB97M-V's values with no outer waters were 3.7 powers of ten off on average (61% of their mean size), with a mean error of −1.6. The other methods' average misses were: PBE0-D3(BJ) 3.7, r²SCAN-D4 3.6, LC-ωPBE-D3(BJ) 3.8, CCSD(T) 4.3 (on 98). Between like-charged cases that differ only in the ion or the ligand, the 1583 changes were off by 91% of their measured mean size, and 87% of the 1256 of a power of ten or more had the right sign. Within one oxidation state, the 564 changes were off by 118% of their measured mean size, and 85% of the 363 of a power of ten or more had the right sign. The check of ωB97M-V, whose marks were 2 powers of ten, 50% and 85%, was missed. For the 5 with this case's charges, the mean error was +6.5, with a standard deviation of 2.2. For the 4 with this ion, the mean error was +0.1. For the 13 with this ligand, the mean error was +0.3, with a standard deviation of 4.3.", "pKa": {"ωB97M-V": 16.8, "PBE0-D3(BJ)": 20.8, "r²SCAN-D4": 19.5, "LC-ωPBE-D3(BJ)": 20.2}, "agreement": "The 4 methods agree in sign, and span 4.0, or 24% of ωB97M-V's value. They share the structures and the model of the water, whose errors aren't in that spread.", "in_another_continuum": {"ωB97M-V in C-PCM": 22.0}}], "free_energy's_parts_kJ_per_mol": {"ωB97M-V energy in a vacuum": 2006.4, "ωB97M-V SMD solvation": -738.9, "the protons' cited hydration": -1112.5, "B3LYP-D4 nuclear motion, with spin and symmetry": -59.0, "total with no outer waters": 96.0, "ωB97M-V change to the model with outer waters": -22.5, "total with 12 outer waters": 73.5}, "species": [{"species": "[Ni(C₁₀H₁₂N₂O₈)(H₂O)]²⁻", "spin": "triplet", "spins_tried": ["triplet", "singlet"], "ωB97M-V_⟨S²⟩": 2.004, "coordination_number": 6, "shape": "octahedral", "opposite_each_other": ["H₂O and amine N of C₁₀H₁₂N₂O₈", "amine N of C₁₀H₁₂N₂O₈ and carboxyl O of C₁₀H₁₂N₂O₈", "carboxyl O of C₁₀H₁₂N₂O₈ and carboxyl O of C₁₀H₁₂N₂O₈"], "bonds_to_the_centre": [{"donor": "carboxyl O of C₁₀H₁₂N₂O₈", "B3LYP-D4_lengths_Å": [2.051, 2.062, 2.097], "ωB97M-V_bond_orders": [0.18, 0.18, 0.17]}, {"donor": "amine N of C₁₀H₁₂N₂O₈", "B3LYP-D4_lengths_Å": [2.102, 2.199], "ωB97M-V_bond_orders": [0.19, 0.17]}, {"donor": "H₂O", "B3LYP-D4_lengths_Å": [2.087], "ωB97M-V_bond_orders": [0.17]}], "ωB97M-V_charges_e": {"Ni": 1.32, "C₁₀H₁₂N₂O₈": -3.3, "H₂O": -0.02}, "ωB97M-V_spin_on_the_centre": 1.72, "most_positive_proton": {"on": "O", "ωB97M-V_charge_e": 0.413, "B3LYP-D4_bond_length_Å": 0.969}, "ωB97M-V_levels_eV": {"highest filled": -8.805, "lowest empty": 0.944}, "ωB97M-V_dipole_D": 15.02, "ωB97M-V_SMD_solvation_energy_kJ_per_mol": -755.6, "B3LYP-D4_zero_point_energy_kJ_per_mol": 690.5, "symmetry_number": 0.5, "searched": {"relaxations by the learned potential": 3888, "constitutions ranked by DFT": 242, "forms that DFT began to relax": 43}, "other_forms": [{"form": "[Ni(C₁₀H₁₂N₂O₈)]²⁻", "spin": "triplet", "shape": "octahedral", "donors": {"carboxyl O of C₁₀H₁₂N₂O₈": 4, "amine N of C₁₀H₁₂N₂O₈": 2}, "free_energy_above_it_with_no_outer_waters_kJ_per_mol": {"ωB97M-V": -16.5, "PBE0-D3(BJ)": -12.9, "r²SCAN-D4": -12.7, "LC-ωPBE-D3(BJ)": -20.0}}], "B3LYP-D4_harmonic_wavenumbers_cm⁻¹": "29 42 45 58 73 99 108 128 147 149 172 177 188 218 221 238 248 273 287 290 307 324 356 361 370 392 434 445 463 471 507 519 551 564 589 608 617 630 668 719 725 737 743 846 880 928 931 933 941 973 982 984 991 996 1014 1040 1080 1110 1135 1140 1196 1241 1274 1285 1290 1309 1332 1335 1348 1351 1360 1385 1404 1407 1410 1413 1423 1438 1444 1450 1453 1470 1476 1569 1604 1607 1619 1631 2944 3030 3033 3041 3050 3053 3060 3102 3112 3115 3120 3127 3132 3806", "B3LYP-D4_atoms_Å": "Ni 0.000 0.000 0.000; O 1.208 -1.431 0.837; C 1.563 -2.363 0.045; O 2.348 -3.287 0.345; C 0.951 -2.380 -1.360; N 0.238 -1.143 -1.747; C -1.130 -1.414 -2.211; C -2.084 -1.654 -1.031; O -1.741 -1.165 0.096; O -3.149 -2.271 -1.246; C 1.031 -0.277 -2.642; C 2.167 0.373 -1.869; N 1.709 1.190 -0.706; C 2.893 1.385 0.161; C 2.772 2.252 1.424; O 3.862 2.684 1.872; O 1.646 2.464 1.965; C 1.151 2.482 -1.159; C -0.352 2.464 -1.441; O -1.036 1.507 -0.952; O -0.833 3.414 -2.094; H 1.741 -2.620 -2.089; H 0.248 -3.226 -1.372; H -1.171 -2.268 -2.907; H -1.507 -0.530 -2.744; H 1.456 -0.855 -3.480; H 0.362 0.478 -3.073; H 2.838 -0.406 -1.483; H 2.765 0.999 -2.552; H 3.224 0.394 0.504; H 3.720 1.809 -0.435; H 1.684 2.857 -2.048; H 1.281 3.229 -0.364; O -0.355 0.866 1.866; H 0.405 1.528 1.928; H -1.163 1.401 1.832", "forms_compared_with_outer_waters": {"about": "Each is from its own search, and as DFT left it. Their free energies are by ωB97M-V and the learned potential's vibrations, and are unsure by about 10 kJ/mol. ", "forms": [{"form": "[Ni(C₁₀H₁₂N₂O₈)(H₂O)]²⁻", "spin": "triplet", "shape": "octahedral", "donors": {"carboxyl O of C₁₀H₁₂N₂O₈": 3, "amine N of C₁₀H₁₂N₂O₈": 2, "H₂O": 1}, "free_energy_kJ_per_mol": 0}, {"form": "[Ni(C₁₀H₁₂N₂O₈)]²⁻", "spin": "triplet", "shape": "octahedral", "donors": {"carboxyl O of C₁₀H₁₂N₂O₈": 4, "amine N of C₁₀H₁₂N₂O₈": 2}, "free_energy_kJ_per_mol": 4}]}, "its_clusters_with_outer_waters": [{"hydrogen_bonds_given_to_the_outer_waters": 1, "hydrogen_bonds_taken_from_them": 10, "ωB97M-V_charge_on_them_e": -0.61, "B3LYP-D4_bonds_to_the_centre_Å": {"carboxyl O of C₁₀H₁₂N₂O₈": [2.065, 2.067, 2.081], "amine N of C₁₀H₁₂N₂O₈": [2.107, 2.177], "H₂O": [2.062]}, "ωB97M-V_chemical_potential_less_that_with_no_outer_waters_kJ_per_mol": -39.2}], "the_first_cluster's_B3LYP-D4_atoms_Å": "Ni 0.000 0.000 0.000; O 1.368 -1.365 0.728; C 1.553 -2.383 -0.007; O 2.314 -3.337 0.287; C 0.791 -2.478 -1.325; N -0.005 -1.283 -1.671; C -1.424 -1.609 -1.879; C -2.160 -1.765 -0.544; O -1.628 -1.207 0.473; O -3.250 -2.374 -0.523; C 0.608 -0.466 -2.740; C 1.824 0.273 -2.203; N 1.520 1.162 -1.040; C 2.807 1.430 -0.359; C 2.846 2.306 0.900; O 4.004 2.552 1.322; O 1.787 2.717 1.459; C 0.868 2.411 -1.486; C -0.653 2.337 -1.551; O -1.223 1.371 -0.947; O -1.258 3.251 -2.153; H 1.512 -2.715 -2.123; H 0.131 -3.354 -1.237; H -1.560 -2.516 -2.490; H -1.910 -0.776 -2.405; H 0.923 -1.096 -3.590; H -0.149 0.233 -3.116; H 2.577 -0.455 -1.873; H 2.283 0.864 -3.014; H 3.235 0.463 -0.062; H 3.517 1.884 -1.074; H 1.258 2.739 -2.463; H 1.085 3.208 -0.763; O -0.161 1.040 1.773; H 0.496 1.783 1.670; H -1.063 1.433 1.942; O -4.954 -0.680 0.936; H -4.420 -1.381 0.500; H -4.625 0.149 0.519; O -3.785 1.601 -0.145; H -2.872 1.433 -0.490; H -4.088 2.353 -0.699; O -3.775 -0.332 3.438; H -4.244 -0.512 2.587; H -3.006 -0.949 3.422; O -3.933 3.742 -1.917; H -4.351 3.542 -2.768; H -2.970 3.541 -2.048; O -2.614 1.950 2.351; H -3.005 1.180 2.833; H -3.098 1.953 1.494; O 2.884 -1.149 2.982; H 3.140 -2.090 3.109; H 2.370 -1.181 2.136; O 2.768 -5.480 -1.365; H 3.575 -5.263 -1.854; H 2.598 -4.686 -0.802; O 3.350 -3.883 2.753; H 4.279 -4.128 2.622; H 3.001 -3.706 1.843; O 5.234 0.186 2.243; H 4.422 -0.297 2.521; H 4.890 1.031 1.885; O 0.511 -0.217 4.083; H 0.253 0.247 3.249; H 1.372 -0.633 3.849; O -1.541 -1.987 3.127; H -0.802 -1.465 3.507; H -1.549 -1.757 2.169; O 1.853 2.456 4.279; H 1.880 2.612 3.310; H 1.423 1.584 4.365"}, {"species": "[Ni(C₁₀H₁₂N₂O₈)(OH)]³⁻", "spin": "triplet", "spins_tried": ["triplet", "singlet"], "ωB97M-V_⟨S²⟩": 2.004, "coordination_number": 6, "shape": "octahedral", "opposite_each_other": ["OH and amine N of C₁₀H₁₂N₂O₈", "amine N of C₁₀H₁₂N₂O₈ and carboxyl O of C₁₀H₁₂N₂O₈", "carboxyl O of C₁₀H₁₂N₂O₈ and carboxyl O of C₁₀H₁₂N₂O₈"], "bonds_to_the_centre": [{"donor": "carboxyl O of C₁₀H₁₂N₂O₈", "B3LYP-D4_lengths_Å": [2.079, 2.082, 2.144], "ωB97M-V_bond_orders": [0.17, 0.17, 0.15]}, {"donor": "amine N of C₁₀H₁₂N₂O₈", "B3LYP-D4_lengths_Å": [2.14, 2.213], "ωB97M-V_bond_orders": [0.16, 0.16]}, {"donor": "OH", "B3LYP-D4_lengths_Å": [2.016], "ωB97M-V_bond_orders": [0.25]}], "ωB97M-V_charges_e": {"Ni": 1.33, "C₁₀H₁₂N₂O₈": -3.49, "OH": -0.83}, "ωB97M-V_spin_on_the_centre": 1.74, "most_positive_proton": {"on": "O", "ωB97M-V_charge_e": 0.351, "B3LYP-D4_bond_length_Å": 0.967}, "ωB97M-V_levels_eV": {"highest filled": -8.276, "lowest empty": 0.988}, "ωB97M-V_dipole_D": 15.55, "ωB97M-V_SMD_solvation_energy_kJ_per_mol": -1494.5, "B3LYP-D4_zero_point_energy_kJ_per_mol": 653.3, "symmetry_number": 0.5, "searched": {"relaxations by the learned potential": 1080, "constitutions ranked by DFT": 104, "forms that DFT began to relax": 36}, "B3LYP-D4_harmonic_wavenumbers_cm⁻¹": "27 39 44 56 80 86 91 105 119 136 146 160 167 173 180 205 212 228 242 270 288 298 345 355 372 388 400 434 440 464 510 514 551 570 589 591 615 618 656 706 721 734 770 826 877 910 929 931 938 975 980 985 991 1012 1021 1081 1125 1140 1141 1195 1232 1269 1291 1304 1322 1323 1332 1335 1346 1349 1382 1399 1405 1410 1415 1420 1438 1443 1449 1454 1468 1476 1572 1595 1599 1610 3026 3044 3054 3056 3058 3074 3108 3109 3114 3116 3125 3129 3814", "B3LYP-D4_atoms_Å": "Ni 0.000 0.000 0.000; O -0.860 -1.230 1.532; C -0.927 -0.655 2.664; O -1.519 -1.114 3.667; C -0.270 0.729 2.786; N 0.769 0.929 1.769; C 2.025 0.237 2.120; C 2.579 -0.699 1.042; O 1.823 -0.997 0.066; O 3.736 -1.147 1.208; C 0.982 2.339 1.390; C 1.626 2.444 0.015; N 0.826 1.772 -1.037; C 1.646 1.325 -2.173; C 2.346 2.379 -3.054; O 2.191 3.606 -2.821; O 3.049 1.898 -3.989; C -0.351 2.557 -1.450; C -1.634 2.275 -0.661; O -1.703 1.197 0.008; O -2.563 3.110 -0.757; H 0.114 0.871 3.809; H -1.070 1.467 2.628; H 1.861 -0.394 3.008; H 2.808 0.962 2.395; H 0.008 2.846 1.397; H 1.623 2.855 2.127; H 1.777 3.508 -0.224; H 2.620 1.974 0.030; H 2.423 0.649 -1.790; H 1.010 0.720 -2.836; H -0.591 2.311 -2.495; H -0.151 3.639 -1.414; O -0.691 -1.048 -1.578; H -0.005 -1.673 -1.848", "its_clusters_with_outer_waters": [{"hydrogen_bonds_given_to_the_outer_waters": 1, "hydrogen_bonds_taken_from_them": 12, "ωB97M-V_charge_on_them_e": -0.96, "B3LYP-D4_bonds_to_the_centre_Å": {"carboxyl O of C₁₀H₁₂N₂O₈": [2.066, 2.074, 2.139], "amine N of C₁₀H₁₂N₂O₈": [2.141, 2.195], "OH": [2.02]}, "ωB97M-V_chemical_potential_less_that_with_no_outer_waters_kJ_per_mol": -68.8}], "the_first_cluster's_B3LYP-D4_atoms_Å": "Ni 0.000 0.000 0.000; O -0.822 -1.075 1.656; C -0.881 -0.378 2.719; O -1.560 -0.672 3.729; C -0.107 0.943 2.736; N 0.895 1.003 1.667; C 2.126 0.266 2.015; C 2.615 -0.691 0.931; O 1.785 -1.055 0.047; O 3.801 -1.100 0.990; C 1.173 2.370 1.179; C 1.745 2.337 -0.230; N 0.839 1.649 -1.182; C 1.563 1.059 -2.315; C 2.316 1.992 -3.269; O 2.166 3.234 -3.196; O 3.060 1.393 -4.110; C -0.310 2.483 -1.581; C -1.596 2.244 -0.788; O -1.657 1.235 -0.016; O -2.544 3.044 -0.962; H 0.333 1.100 3.735; H -0.851 1.736 2.576; H 1.942 -0.362 2.900; H 2.939 0.958 2.283; H 0.232 2.934 1.194; H 1.880 2.892 1.846; H 1.948 3.368 -0.558; H 2.706 1.804 -0.237; H 2.285 0.336 -1.919; H 0.852 0.482 -2.923; H -0.566 2.272 -2.628; H -0.069 3.555 -1.526; O -0.768 -1.107 -1.505; H -0.076 -1.680 -1.871; O -4.088 -0.023 0.454; H -3.238 0.467 0.368; H -4.029 -0.518 1.302; O 5.641 -0.035 2.716; H 4.963 -0.421 2.108; H 6.425 -0.589 2.591; O 3.782 -1.227 -3.694; H 4.341 -1.188 -2.884; H 3.493 -0.294 -3.848; O 4.523 2.488 -6.086; H 4.074 2.258 -6.913; H 3.959 2.088 -5.368; O -2.348 5.134 -2.705; H -3.264 5.411 -2.851; H -2.413 4.371 -2.077; O -1.976 0.104 -3.502; H -2.843 -0.325 -3.521; H -1.490 -0.346 -2.737; O -3.964 -1.666 2.769; H -3.163 -1.308 3.219; H -3.586 -2.410 2.250; O 3.553 4.882 -4.898; H 3.988 4.208 -5.460; H 3.037 4.320 -4.268; O -3.138 -2.182 -1.136; H -2.210 -1.816 -1.301; H -3.585 -1.447 -0.663; O -2.308 -3.362 1.221; H -2.653 -3.085 0.337; H -1.703 -2.617 1.449; O 5.264 -1.262 -1.332; H 5.863 -0.506 -1.240; H 4.703 -1.238 -0.519; O 1.862 -2.646 -2.208; H 1.932 -2.144 -1.367; H 2.467 -2.164 -2.816"}], "run_times": ["a search by a learned potential (OrbMol-v2, with a cheap continuum), with single points by B3LYP-D4 in C-PCM water in PySCF, 2 runs (45 atoms): 1,676 to 1,729 s each on 16 vCPUs (AMD EPYC, Intel Xeon).", "relaxation of the likeliest forms by B3LYP-D4 in C-PCM water, in PySCF, 7 runs (39 to 41 atoms): 404 to 3,160 s each on 32 vCPUs (AMD EPYC, Intel Xeon).", "a search by a learned potential (OrbMol-v2, with a cheap continuum), with single points and forces by B3LYP-D4 in C-PCM water in PySCF, 6 runs (42 to 47 atoms): 3,696 to 5,147 s each on 16 vCPUs (AMD EPYC).", "a search by a learned potential (OrbMol-v2, with a cheap continuum and a closed-shell stand-in for the centre), with single points by B3LYP-D4 in C-PCM water in PySCF, 2 runs (45 atoms): 2,098 to 2,464 s each on 16 vCPUs (AMD EPYC).", "a search by a learned potential (OrbMol-v2, with a cheap continuum and a closed-shell stand-in for the centre), with single points and forces by B3LYP-D4 in C-PCM water in PySCF, 6 runs (42 to 47 atoms): 3,030 to 4,877 s each on 16 vCPUs (AMD EPYC, Intel Xeon).", "relaxation of the likeliest forms by B3LYP-D4 in C-PCM water, in PySCF, 7 runs (36 to 41 atoms): 356 to 4,697 s each on 16 vCPUs (AMD EPYC, Intel Xeon).", "a search by a learned potential (OrbMol-v2, with a cheap continuum), with single points by B3LYP-D4 in C-PCM water in PySCF (3 atoms): 18 s on 8 vCPUs (AMD EPYC).", "relaxation of the likeliest forms by B3LYP-D4 in C-PCM water, in PySCF (3 atoms): 17 s on 4 vCPUs (AMD EPYC).", "vibrations by B3LYP-D4 in C-PCM water, in PySCF (3 atoms): 5 s on 4 vCPUs (AMD EPYC).", "def2-TZVPD single points in PySCF, in four functionals in SMD water, and in ωB97M-V also in C-PCM and a vacuum (3 atoms): 11 s on 4 vCPUs (AMD EPYC).", "def2-TZVPD single points in PySCF, in four functionals in SMD water, and in ωB97M-V also in C-PCM and a vacuum, 23 runs (33 to 39 atoms): 1,063 to 3,432 s each on 16 vCPUs (AMD EPYC, Intel Xeon).", "vibrations by B3LYP-D4 in C-PCM water, in PySCF, 6 runs (33 to 36 atoms): 1,185 to 1,852 s each on 32 vCPUs (AMD EPYC, Intel Xeon).", "a search for forms with more bound waters by a learned potential (OrbMol-v2, with a cheap continuum), with single points by B3LYP-D4 in C-PCM water in PySCF, 2 runs (36 to 38 atoms): 290 to 321 s each on 16 vCPUs (AMD EPYC, Intel Xeon).", "a search of outer waters by a learned potential (OrbMol-v2, with a cheap continuum), 3 runs (69 to 72 atoms): 888 to 2,407 s each on 32 vCPUs (AMD EPYC, Intel Xeon).", "relaxation with outer waters by B3LYP-D4 in C-PCM water, in PySCF, 6 runs (69 to 72 atoms): 2,363 to 5,306 s each on 32 vCPUs (AMD EPYC, Intel Xeon).", "a search of outer waters by a learned potential (OrbMol-v2, with a cheap continuum), with a closed-shell stand-in for the centre, 3 runs (69 to 72 atoms): 2,734 to 2,785 s each on 32 vCPUs (AMD EPYC).", "def2-TZVPD single points in PySCF, in three functionals in SMD water, 3 runs (69 to 72 atoms): 2,080 to 2,389 s each on 60 vCPUs (Intel Xeon).", "vibrations with outer waters by B3LYP-D4 in C-PCM water, in PySCF, 18 runs (71 to 72 atoms): 3,035 to 5,155 s each on 32 vCPUs (AMD EPYC, Intel Xeon)."]}